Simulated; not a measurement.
{"formula": "Ca4BiAs2", "space_group": "I-42d", "property": "plasma frequency and Fermi velocity", "method": {"name": "r²SCAN+rVV10", "program": "The DFT code and BoltzTraP2 26.3.1", "known_error": "In our tests on 28 metals, its plasma frequencies missed the measured ones by 13% in the median and were mostly too high, most of all in the magnets Fe and FeSn, at 1.7 and 2.6 times the measured."}, "notes": ["BoltzTraP2 interpolated the bands from 60 irreducible k-points. The sums over the Fermi surface are at 300 K, without spin–orbit coupling. The plasma frequency is Drude's, unscreened. All electrons are taken to have one mean free path λ, which isn't calculated. Correlations that make electrons heavier are left out."], "caution": "The crystal's structure or ground state is in some doubt; see the notes after the results.", "values": {"plasma_frequency_eV": 1.95, "rms_fermi_velocity_1e5_m_per_s": 2.31, "resistivity_times_mean_free_path_1e-16_ohm_m2": 34.3, "lowest_plasma_frequency_eV": 1.9, "highest_plasma_frequency_eV": 1.98, "resistivity_times_mean_free_path_along_best_axis_1e-16_ohm_m2": 33.4, "resistivity_times_mean_free_path_along_worst_axis_1e-16_ohm_m2": 36.3}, "structure": {"cell": {"a": 9.175, "c": 9.037}, "sites": [["Ca", "16e", 0.0741, 0.1721, 0.314], ["Bi", "4a", 0, 0, 0], ["As", "8d", 0.3722, 0.25, 0.125]], "relaxed_in": "r²SCAN+rVV10", "starting_structure": "a calculated one from the Alexandria database"}, "ground_state": {"method": "r²SCAN+rVV10", "program": "dft", "energy_above_hull_meV_per_atom": 57, "magnetic_order": "none"}, "notes_on_the_results": {"notes": ["The plasma frequency is 1.98 eV in the ab plane and 1.90 along c, with a root mean square of 1.95. On their own k-mesh, these sums have 0.74 states per eV and atom at the Fermi level.", "The resistivity times λ is 33.4 × 10⁻¹⁶ Ω m² in the ab plane and 36.3 along c, with a harmonic mean of 34.3.", "The remaining notes are on the crystal's structure and ground state.", "Spin–orbit coupling takes the ground state's density of states at the Fermi level from 0.68 to 0.52 per eV per atom. So large a change may come from a sharp peak, and is then unreliable."]}, "run_times": {"this_property": ["r²SCAN+rVV10 single point with band energies, 3 runs (14 atoms, 5×5×5 k-mesh): from 9 s (bands at 27 k-points) to 59 s (bands at 320 k-points) on 16 vCPUs (Intel Xeon), summing to 84 s.", "BoltzTraP2, band interpolation and Boltzmann transport, 2 runs (14 atoms, 5 bands): 3 s (27 irreducible k-points) and 5 s (60 irreducible k-points) on 4 vCPUs (AMD EPYC).", "Together these used 23 vCPU-minutes."]}}